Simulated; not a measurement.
{"property": "XPS core-level shifts at a defect", "host": "Hf₀.₅Zr₀.₅O₂ in hafnia's polar orthorhombic form, with Hf and Zr in alternate (001) planes", "formula": "HfZrO4", "space_group": "Pc", "defect": "F on a site of O next to La on a site of Hf", "symbol": "F_O–La_Hf(0)", "charge": 0, "series": ["Core-level shifts of F in Hf₀.₅Zr₀.₅O₂ in hafnia's polar orthorhombic form, with Hf and Zr in alternate (001) planes", "Core-level shifts of the host's atoms around a guest on a site of O next to La on a site of Hf in Hf₀.₅Zr₀.₅O₂ in hafnia's polar orthorhombic form, with Hf and Zr in alternate (001) planes"], "method": "Every value is calculated by DFT, and not measured, in the plane-wave PAW program VASP 6.6.1. The cell has 144 sites, on a lattice from r²SCAN in our DFT code, with one mean-value k-point, a cutoff of 410 eV and the PAW files F, Hf_sv_GW, La, O and Zr_sv. The start is the lowest state of this charge in an earlier search of many sites, shapes and spins, in r²SCAN and HSE06. Its relaxation is in the meta-GGA r²SCAN, as a closed shell. That state's bonds, charges and core levels are used to choose at most three atoms, within 5.5 Å of the defect. On that structure, r²SCAN, the screened hybrid HSE06 and the GGA PBEsol give each one's binding energy as the difference of two total energies (ΔSCF), without and with a whole core hole. Its electron leaves the cell, the valence electrons relax, and the atoms and the other core electrons are held. The hole has no spin, and there is no spin–orbit coupling. Such an energy holds a constant of the PAW file, so only its shift is given, from a reference in the same supercell. Our own code aligns each cell with the perfect one by its far atoms' core levels, and takes out the potential of a charged defect's images, as Kumagai and Oba's point charges (Phys. Rev. B 89, 195205) in the crystal's calculated static permittivity. Bader charges are from critic2, with the smooth valence density summed in the whole density's basins, so they can differ from all-electron ones. The warm-ups start from neutral atoms' density, which in a charged cell draws a harmless warning from VASP's mixer (BRMIX).", "definitions": "A positive shift is to a higher binding energy. It's that between two peaks of one sample, with one Fermi level, in the limit of few defects. A defect that moves the Fermi level also moves all the peaks together, which isn't counted. A charged defect's own potential is counted, with no screening by free carriers or by a nearby defect of the other sign. The initial-state part is from the Kohn–Sham core level in the ground state, and the screening part is the rest, which is negative where the electrons screen the hole better than at the reference. The final state is the one that an SCF with a closed shell reached, and there are no satellites, widths or intensities. Few atoms lie beside a dilute defect, so a shift doesn't show that its peak could be seen. A small v is a vacancy.", "lab_check": "This method missed its lab check, whose mark was a mean miss of 25%. On 36 shifts of a host's atom with one or two known bonds changed, r²SCAN's mean miss was 0.63 eV, or 56% of the measured shifts' mean size (59% in HSE06 and 52% in PBEsol). Of the 34 that were measured at 0.3 eV or more, it gave 33 the right sign and 1 almost no shift, but it gave the smaller shift of Si–H in silicon the wrong sign. All are lines of O, C, Si, Ge or As, so no metal's line was checked, and none was measured at a lone defect in a bulk crystal. They are of the same bond at a surface, at an interface or in a film, where its strain, screening and charge differ. Our shift was too large in 13 of the 14 where our defect was charged (mostly O–H), and too small in 15 of the 22 where it was neutral. On 6 shifts between two forms of a guest, mostly in heavily doped or implanted samples, r²SCAN's mean miss was 2.55 eV (89%), with every sign right. Most of that miss is from two shifts in SiO₂ between forms of opposite charge, which it made about 2.5 times too large.", "known_error": "In our tests in r²SCAN, a cell about twice as large moved 35 shifts at 16 charged defects by a mean 0.02 eV (1.5% of their mean size) and at most 0.08, and 12 shifts at 6 neutral ones by a mean 0.04 eV (6%) and at most 0.15, at a deep defect in silicon. A cutoff of 600 eV with harder PAW files for the light elements moved 20 shifts by a mean 0.01 eV (0.7%). Like atoms' core levels in the perfect cells differ by up to 0.04 eV, and mostly by under 0.01, so a shift of under 0.1 eV means little. Searching 61 defects again, with three times the random moves, found a lower state at 7 of their 183 stable charges (4%).", "notes": ["La's own line isn't given, as charge that falls into its 4f shell splits that line.", "In our tests on a few gas molecules, this PAW file for Hf, with its frozen core, made Hf 4f shifts from the HfO₂ molecule's line about 0.3 eV (19%) larger than all-electron ΔSCF's in PySCF."], "lines": [{"line": "F 1s", "atom": "F1", "which": "the defect's own F", "neighbours_in_r²SCAN": "1 Hf at 2.10 Å, 1 Zr at 2.26 Å, 1 La at 2.44 Å and 3 O at 2.57 to 2.71 Å", "Bader_charge_in_r²SCAN_e": -0.8, "against": "the line of F_O(+1) in the same crystal", "shift_eV": {"r²SCAN": -0.19, "HSE06": -0.17, "PBEsol": -0.17}, "agreement_between_methods": "The three methods agree on the sign. They span 0.02 eV, or 11% of their mean size.", "parts_in_r²SCAN_eV": {"initial_state": -0.22, "screening": 0.03}, "alignment_and_images_included_in_r²SCAN_eV": -0.06, "reference_sites_in_r²SCAN": [{"neighbours": "2 Hf at 2.14 to 2.28 Å, 1 Zr at 2.32 Å and 5 O at 2.49 to 2.73 Å", "Bader_charge_e": -0.81}]}, {"line": "Hf 4f", "atom": "Hf3", "which": "the Hf whose bonds the defect changes most, or one of several such, which is on or near a site of its own, 2.1 Å from the nearest part of the defect", "neighbours_in_r²SCAN": "6 O at 2.08 to 2.23 Å and 1 F at 2.10 Å", "Bader_charge_in_r²SCAN_e": 2.66, "against": "the line of Hf in the perfect crystal", "shift_eV": {"r²SCAN": 0.3, "HSE06": 0.31, "PBEsol": 0.27}, "agreement_between_methods": "The three methods agree on the sign. They span 0.04 eV, or 14% of their mean size.", "parts_in_r²SCAN_eV": {"initial_state": 0.26, "screening": 0.04}, "alignment_and_images_included_in_r²SCAN_eV": 0.08, "reference_sites_in_r²SCAN": [{"neighbours": "7 O at 2.04 to 2.25 Å", "Bader_charge_e": 2.66}]}, {"line": "O 1s", "atom": "O4", "which": "the O whose bonds the defect changes most, or one of several such, which is on or near a site of its own, 2.2 Å from the nearest part of the defect", "neighbours_in_r²SCAN": "1 Zr at 2.03 Å, 1 Hf at 2.06 Å and 1 La at 2.21 Å", "Bader_charge_in_r²SCAN_e": -1.31, "against": "the line of O on the same kind of site in the perfect crystal", "shift_eV": {"r²SCAN": -0.24, "HSE06": -0.25, "PBEsol": -0.22}, "shift_from_the_mean_line_of_all_its_sites_eV": {"r²SCAN": -0.46, "HSE06": -0.49, "PBEsol": -0.44}, "agreement_between_methods": "The three methods agree on the sign. They span 0.03 eV, or 13% of their mean size.", "parts_in_r²SCAN_eV": {"initial_state": -0.27, "screening": 0.03}, "alignment_and_images_included_in_r²SCAN_eV": 0.08, "reference_sites_in_r²SCAN": [{"share": 0.25, "neighbours": "2 Hf at 2.12 to 2.24 Å and 2 Zr at 2.15 to 2.26 Å", "Bader_charge_e": -1.34, "shift_from_the_mean_eV": 0.21}, {"share": 0.25, "neighbours": "2 Hf at 2.13 to 2.25 Å and 2 Zr at 2.13 to 2.26 Å", "Bader_charge_e": -1.34, "shift_from_the_mean_eV": 0.23}, {"is_this_atom's": true, "share": 0.25, "neighbours": "2 Hf at 2.04 to 2.13 Å and 1 Zr at 2.17 Å", "Bader_charge_e": -1.32, "shift_from_the_mean_eV": -0.22}, {"share": 0.25, "neighbours": "2 Zr at 2.04 to 2.16 Å and 1 Hf at 2.13 Å", "Bader_charge_e": -1.32, "shift_from_the_mean_eV": -0.22}]}], "structure_in_r²SCAN": {"shape": "One F lies on a 3-fold site of O, with 1 Hf at 2.10 Å, 1 Zr at 2.26 Å, 1 La at 2.44 Å and 3 O at 2.57 to 2.71 Å. One La lies on a 7-fold site of Hf, with 7 O at 2.21 to 2.95 Å and 1 F at 2.44 Å. Those two atoms are 2.44 Å apart. The site of O that holds F is of kind 3 of 4, which has 2 Hf at 2.04 to 2.13 Å and 1 Zr at 2.17 Å in the perfect crystal.", "largest_force_eV_per_Å": 0.03, "triplet_above_the_closed_shell_at_this_structure_and_k_point_eV": 4.6, "nearest_and_most_shifted_atoms": {"columns": "atom, x, y and z (Å from the defect's middle), Bader charge (e), and initial-state shift (eV; F 1s, Hf 4f, O 1s and Zr 3d) from its own site in the perfect crystal, or for one of the defect's own atoms from its reference", "rows": ["F1 1.020 0.525 -0.419 -0.80 -0.22", "La2 -1.020 -0.525 0.419 +2.15 –", "Hf3 1.854 2.265 0.404 +2.66 +0.26", "O4 -1.820 1.334 -0.476 -1.31 -0.27", "Zr5 1.472 -0.663 -2.283 +2.67 +0.07", "O6 -2.387 -1.727 1.757 -1.32 -0.16", "O7 -0.257 0.466 2.434 -1.31 -0.19", "O8 -2.595 -1.721 -0.951 -1.33 -0.11", "O9 0.303 -2.007 -0.968 -1.35 -0.21", "O10 0.438 -2.008 1.721 -1.33 -0.21", "O11 3.512 1.145 -0.330 -1.32 +0.02", "O12 0.226 3.071 -0.888 -1.35 +0.00", "O13 2.838 -1.514 -0.901 -1.34 +0.02", "O14 -0.336 0.386 -2.839 -1.33 +0.03", "O15 2.294 1.102 -2.899 -1.32 -0.04", "O16 2.301 1.123 2.129 -1.33 +0.00", "Zr17 -1.217 2.147 -2.232 +2.65 -0.19", "O18 3.021 3.513 1.629 -1.33 +0.26", "O19 3.015 -1.579 -3.469 -1.34 +0.21"]}, "references": {"F_O(+1)": "One F lies on a 3-fold site of O, with 2 Hf at 2.14 to 2.28 Å, 1 Zr at 2.32 Å and 5 O at 2.49 to 2.73 Å. The site of O that holds F is of kind 3 of 4, which has 2 Hf at 2.04 to 2.13 Å and 1 Zr at 2.17 Å in the perfect crystal."}, "primitive_cell_Å": ["0.0000 5.0511 0.0000", "-0.0077 0.0000 5.0781", "5.2654 0.0000 -0.0080"], "supercell_matrix": [[-2, 1, -1], [1, -2, -1], [-1, -2, 1]], "nearest_image_Å": 12.5}, "run_times": ["r²SCAN relaxation in VASP, with core levels and a triplet's single point, 2 runs (144 atoms): 876 to 1,453 s each on 16 vCPUs (AMD EPYC, Intel Xeon).", "r²SCAN relaxation of the perfect cell in VASP, with core levels (144 atoms): 748 s on 16 vCPUs (AMD EPYC).", "r²SCAN single point in VASP, and its Bader charges in critic2, 3 runs (144 atoms): 203 to 247 s each on 16 vCPUs (AMD EPYC, Intel Xeon).", "r²SCAN single points without a core hole and with each, in VASP, from a semilocal warm-up, 4 runs (144 atoms): 438 to 1,264 s each on 16 vCPUs (AMD EPYC, Intel Xeon).", "HSE06 single point without a core hole, in VASP, from a semilocal warm-up, 3 runs (144 atoms): 1,034 to 1,550 s each on 16 vCPUs (AMD EPYC, Intel Xeon).", "HSE06 single point with a core hole, in VASP, from a semilocal warm-up, 9 runs (144 atoms): 953 to 1,820 s each on 16 vCPUs (AMD EPYC, Intel Xeon).", "PBEsol single points without a core hole and with each, in VASP, from a semilocal warm-up, 4 runs (144 atoms): 162 to 539 s each on 16 vCPUs (AMD EPYC, Intel Xeon).", "PBEsol single point without a core hole, in VASP, from a semilocal warm-up (144 atoms): 122 s on 16 vCPUs (AMD EPYC)."]}